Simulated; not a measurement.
{"formula": "TlLa2AgS4", "space_group": "Cmcm", "property": "effective masses", "method": {"name": "r²SCAN+rVV10 without spin–orbit coupling or phonons, as the bare bands' conductivity masses, averaged over each edge's carriers at 300 K", "program": "The DFT code and BoltzTraP2 26.3.1", "known_error": "In our tests against HSE06 with spin–orbit coupling, r²SCAN's mean masses were 8% off for the electrons of 12 semiconductors and 13% off for the holes of nine, which were mostly too light."}, "notes": ["A carrier's mass is the harmonic mean over directions.", "The distance to the next band is the least at one k-point, among the states within 0.1 eV of the edge.", "Values are capped at 50 mₑ. A heavier mass is only rough, and the interpolation's noise can make it far too light.", "Coordinates of k are in the reciprocal axes of the conventional cell.", "The remaining notes are on the crystal's structure and ground state.", "r²SCAN+rVV10 puts Cu's and Ag's filled d levels too high, so such a compound's gap is typically 0.6 to 1.1 eV too narrow, and can close."], "values": {"electron_mass_mₑ": 0.97, "electron_masses_by_direction_mₑ": {"along a": 0.46, "along b": 1.1, "along c": "over 50"}, "electron_density_of_states_mass_mₑ": 2.2, "effective_density_of_conduction_states_at_300_K_per_cm3": 8.3e+19, "conduction_bottom_at": "zone-boundary point k = (0, 1, 0)", "distance_to_the_next_conduction_band_eV": 0.0, "hole_mass_mₑ": 0.83, "hole_masses_by_direction_mₑ": {"along a": 0.63, "along b": 0.68, "along c": 1.8}, "hole_density_of_states_mass_mₑ": 0.89, "effective_density_of_valence_states_at_300_K_per_cm3": 2.1e+19, "valence_top_at": "Γ", "distance_to_the_next_valence_band_eV": 0.04}, "structure": {"cell": {"a": 4.221, "b": 13.866, "c": 14.561}, "sites": [["Tl", "4c", 0, 0.1115, 0.25], ["Ag", "4c", 0, 0.837, 0.25], ["La", "8f", 0, 0.3675, 0.0648], ["S", "4a", 0, 0, 0], ["S", "4c", 0, 0.4418, 0.25], ["S", "8f", 0, 0.2655, 0.607]], "relaxed_in": "r²SCAN+rVV10", "starting_structure": "a calculated one from the Alexandria database"}, "ground_state": {"method": "r²SCAN+rVV10", "program": "dft", "energy_above_hull_meV_per_atom": 29, "magnetic_order": "none"}, "notes_on_the_results": {"notes": ["Electrons, whose edge lies at the zone-boundary point k = (0, 1, 0): 0.46 mₑ along a, 1.09 along b and 160 along c, with a harmonic mean of 0.97. Their density-of-states mass, with all bands and valleys, is 2.23 mₑ. At the edge's own wavevector, the next band lies 0.01 eV higher. Among the states within 0.1 eV of the edge, that vertical distance falls to zero."]}, "run_times": {"this_property": ["r²SCAN+rVV10 single point with band energies, 6 runs (16 atoms, 24 k-points): from 14 s (bands at 40 k-points) to 39 s (bands at 320 k-points) on 16 vCPUs (Intel Xeon), summing to 2.7 min.", "r²SCAN+rVV10 single point with band energies (16 atoms, 24 k-points, bands at 1 k-point): 8 s on 4 vCPUs (Intel Xeon).", "BoltzTraP2, band interpolation and Boltzmann transport (16 atoms, 5 bands, 441 irreducible k-points): 14 s on 4 vCPUs (AMD EPYC).", "Together these used 44 vCPU-minutes."]}}